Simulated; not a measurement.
{"formula": "MnAs", "space_group": "P6_3/mmc", "property": "relaxed structure and ground state", "method": {"name": "PBE+D3", "program": "dft", "in_general": "The crystal is relaxed with density functional theory in a plane-wave PAW code, using PBE+D3, with spin. That is PBE, a GGA functional, with the D3(BJ) correction for dispersion forces. DFT starts from a learned potential's guess (PET-MAD or PET-OMat) where that lies near the starting structure, and from the starting structure too where the guess goes far. A few collinear magnetic orders are tried wherever a moment survives, and the relaxation keeps the starting symmetry unless such an order lowers it. All this is at 0 K, for perfectly ordered crystals, without zero-point energy, spin–orbit coupling or a Hubbard U.", "caveats": ["It is sometimes given in P6₃mc, a subgroup of this structure's P6₃/mmc."]}, "values": {"volume_Å3_per_atom": 14.98, "density_g_per_cm3": 7.2, "formation_energy_eV_per_atom": -0.261, "band_gap_eV": 0.0, "magnetic_order": "antiferromagnetic", "net_spin_moment_μB_per_formula_unit": 0.0, "largest_atomic_spin_moment_μB": 2.48}, "structure": {"cell": {"a": 3.609, "c": 5.312}, "sites": [["Mn", "2a", 0, 0, 0], ["As", "2c", "1/3", "2/3", 0.25]], "relaxed_in": "PBE+D3", "starting_structure": "a measured one from the Crystallography Open Database", "before_relaxation": {"space_group": "P6_3/mmc", "cell": {"a": 3.71, "c": 5.691}, "sites": [["Mn", "2a", 0, 0, 0], ["As", "2c", "1/3", "2/3", 0.25]]}}, "measured": ["Measured at an unlisted temperature: a = 3.710 Å and c = 5.691 Å (Wyckoff, Crystal Structures, volume 1, 1963; COD 9008898). That cell is probably in the old kX units, and so may be 0.2% too short. The relaxed volume is 11.7% smaller."], "notes_on_the_results": {"notes": ["Relaxed MnAs: space group P6_3/mmc, 4 atoms in the primitive cell, 14.98 Å³ per atom, 7.20 g/cm³", "Neighbours: Mn has 6 As at 2.47 Å and 2 Mn at 2.66 Å [MnAs₆ octahedron, angles 86 to 94°]. As has 6 Mn at 2.47 Å.", "Formation energy: −0.261 eV per atom, from antiferromagnetic γ-Mn (space group I4/mmm, not its usual form) and grey As (space group R-3m).", "Magnetism: antiferromagnetic, with no net moment. Spins are opposed in half of the Mn–Mn pairs at 2.66 Å and in none at 3.61 Å. The spins form (001) layers 2.7 Å apart, two up and two down. The moments within atomic spheres, whose radii are about 0.4 of each atom's shortest bond and so grow with it, are Mn ±2.48; As ±0.09 and 0.00 μB.", "This is the lowest state found from 15 collinear starts. On the structure relaxed from parallel spins, rougher runs with fewer k-points give the states these energies in meV per Mn, by the share of Mn–Mn pairs that are opposed: this order (half at 2.70 Å, none at 3.58 Å and none at 6.21 Å), −4.5; parallel, 0; none at 2.70 Å, 1/3 at 3.58 Å and 2/3 at 6.21 Å, +7.6; all at 2.70 Å, none at 3.58 Å and none at 6.21 Å, +39. With each relaxed and with the full k-points, this state lies 7.2 meV per Mn below parallel spins. The list leaves out further states, from +41 up.", "Band gap (PBE+D3): none, so it is a metal. The density of states at the Fermi level, averaged over about 0.1 eV, is 0.61 per eV per atom."]}, "run_times": {"this_calculation": ["The learned potential PET-OMat, first guess at the structure, which DFT may not use (4 atoms): 8 s on 4 vCPUs (Intel Xeon).", "PBE+D3 single point, 18 runs: from 4 s (4 atoms, 196 k-points, spin-polarised) to 28 s (8 atoms, 2,166 k-points, spin-polarised) on 4 vCPUs (AMD EPYC), summing to 2.8 min.", "PBE+D3 single point, 3 runs (16 atoms, 252 k-points, spin-polarised, light settings): 6 to 9 s each on 16 vCPUs (AMD EPYC), summing to 23 s.", "PBE+D3 relaxation, 3 runs (spin-polarised): from 11 s (4 atoms, 700 k-points, 9 steps) to 26 s (8 atoms, 484 k-points, 8 steps) on 4 vCPUs (AMD EPYC), summing to 52 s.", "PBE+D3 relaxation, 2 runs (4 atoms, 4,332 k-points, spin-polarised, 5 steps): 18 s each on 16 vCPUs.", "PBE+D3 single point with band energies (8 atoms, 2,166 k-points, bands at 162 k-points, spin-polarised): 13 s on 16 vCPUs (AMD EPYC).", "s-dftd3, D3 dispersion energies at several volumes (4 atoms): 1 s on 4 vCPUs (Intel Xeon).", "Together these used 34 vCPU-minutes."]}}